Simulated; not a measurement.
{"formula": "Y3Ni2IrIn3", "space_group": "P-62m", "property": "electric field gradients and quadrupole couplings", "method": {"name": "r²SCAN", "program": "our DFT code", "known_error": "These runs use's own PAW data, which differ from the ground state's."}, "notes": ["The gradients are for atoms at rest. Vzz is the tensor's principal value of largest size. A coupling is the size of eQVzz/h, for the isotope's tabulated quadrupole moment Q (Stone, IAEA, INDC(NDS)-0833, 2021).", "Spin–orbit coupling is left out, which can move the gradients at and beside Ir and In. In our tests it moved some heavy elements' by next to nothing, and Bi's in Bi₂Se₃ by over half."], "caution": "Some of these results are doubtful; see the notes after them.", "values": {"sites": {"Y": {"Vzz_1e21_V_per_m2": -1.64, "asymmetry": 0.23}, "Ni": {"Vzz_1e21_V_per_m2": 5.49, "asymmetry": 0.0, "isotope": "61Ni", "quadrupole_coupling_size_MHz": 21.5, "highest_NQR_line_MHz": 10.8}, "Ir": {"Vzz_1e21_V_per_m2": 13.1, "asymmetry": 0.0, "Vzz_axis": "along c", "isotope": "191Ir", "quadrupole_coupling_size_MHz": 257, "highest_NQR_line_MHz": 129}, "In": {"Vzz_1e21_V_per_m2": -1.13, "asymmetry": 0.05, "isotope": "115In", "quadrupole_coupling_size_MHz": 21.1, "highest_NQR_line_MHz": 3.52}}}, "structure": {"cell": {"a": 7.382, "c": 3.946}, "sites": [["Y", "3f", 0.4043, 0, 0], ["Ni", "2d", "1/3", "2/3", 0.5], ["Ir", "1a", 0, 0, 0], ["In", "3g", 0.7376, 0, 0.5]], "relaxed_in": "r²SCAN", "starting_structure": "a calculated one from the Open Quantum Materials Database"}, "ground_state": {"method": "r²SCAN", "program": "our DFT code", "energy_above_hull_meV_per_atom": 57, "magnetic_order": "none"}, "notes_on_the_results": {"notes": ["By Löwdin's projections in our DFT code, Ir's d orbitals hold 8.21 electrons, and dxy + dx²−y² − (dxz + dyz)/2 − dz² is +0.07, with z along the axis of Vzz. These counts move charge from anions to cations, so they compare only between sites with like neighbours, and to about 0.03 electron. A positive imbalance makes Vzz more positive, but uneven p orbitals, which aren't counted, often outweigh it.", "The gradient at Ir is less sure than the known error says.", "The gradient at Ni is less sure than the known error says. In our repeats of gradients over 0.3 × 10²¹ V/m² that passed our other checks, our DFT code's and VASP's sizes differed by over a quarter at 17 of 48 sites of Ni, against 4% of the sites of most other elements.", "At Y, Ni and In, a coarser mesh of k-points may change the gradient by up to a quarter, or by 0.04 × 10²¹ V/m² where it is small."]}, "run_times": {"this_property": ["Our DFT code, r²SCAN single point with electric field gradients (9 atoms, 2,541 k-points): 3.0 min on 4 vCPUs (Intel Xeon).", "Our DFT code, r²SCAN single point with electric field gradients on a coarser k-mesh as a check (9 atoms, 1,296 k-points): 75 s on 4 vCPUs (Intel Xeon).", "Our DFT code, r²SCAN single point (9 atoms, 637 k-points): 36 s on 4 vCPUs (AMD EPYC).", "Together these used 20 vCPU-minutes."]}}